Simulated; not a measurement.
{"formula": "C16H19NO2S", "space_group": "P-1", "property": "electric field gradients and quadrupole couplings", "method": {"name": "r²SCAN+rVV10", "program": "dft", "known_error": "In our tests on 74 crystals, 83 quadrupole couplings of various elements lay typically 10% from the measured ones, and within 25% four times in five, though small ones can be far off."}, "notes": ["The gradients are for atoms at rest. Vzz is the tensor's principal value of largest size. A coupling is the size of eQVzz/h, for the isotope's tabulated quadrupole moment Q (Stone, IAEA, INDC(NDS)-0833, 2021). A site's number counts its element's sites in the structure's order.", "Our tests had no ²H, and no ¹⁴N in a molecule. Where water or a CH₃, NH₃ or NH₄ group turns, a measured coupling is an average, and can be far smaller.", "The remaining notes are on the crystal's structure and ground state.", "In a crystal of molecules, the gap in r²SCAN+rVV10 was typically 35 to 45% narrower than by G₀W₀ in our tests."], "caution": "Some of these results are doubtful; see the notes after them.", "structure": {"cell": {"a": 7.992, "b": 8.304, "c": 10.505, "alpha": 86.66, "beta": 89.47, "gamma": 86.52}, "sites": [["C", "2i", 0.015, 0.2798, 0.0946], ["C", "2i", 0.0772, 0.0022, 0.1684], ["C", "2i", 0.0937, 0.0212, 0.8325], ["C", "2i", 0.1304, 0.1546, 0.1303], ["C", "2i", 0.1558, 0.7448, 0.9018], ["C", "2i", 0.1848, 0.673, 0.5775], ["C", "2i", 0.2009, 0.8662, 0.2086], ["C", "2i", 0.2131, 0.8968, 0.8656], ["C", "2i", 0.233, 0.1761, 0.5336], ["C", "2i", 0.2825, 0.3746, 0.3491], ["C", "2i", 0.3681, 0.6536, 0.6088], ["C", "2i", 0.3468, 0.2728, 0.4496], ["C", "2i", 0.3958, 0.9289, 0.8612], ["C", "2i", 0.3896, 0.4562, 0.2679], ["C", "2i", 0.4374, 0.5588, 0.7129], ["C", "2i", 0.4806, 0.7362, 0.5305], ["H", "2i", 0.0564, 0.3978, 0.0641], ["H", "2i", 0.1122, 0.7303, 0.6529], ["H", "2i", 0.1357, 0.1408, 0.808], ["H", "2i", 0.1392, 0.7531, 0.2254], ["H", "2i", 0.133, 0.5564, 0.5652], ["H", "2i", 0.1671, 0.7477, 0.4893], ["H", "2i", 0.1488, 0.387, 0.3317], ["H", "2i", 0.1544, 0.2544, 0.5928], ["H", "2i", 0.1489, 0.1108, 0.4763], ["H", "2i", 0.2629, 0.1754, 0.1264], ["H", "2i", 0.2994, 0.8486, 0.1372], ["H", "2i", 0.2641, 0.8923, 0.2964], ["H", "2i", 0.3033, 0.0887, 0.5972], ["H", "2i", 0.3394, 0.5302, 0.1873], ["H", "2i", 0.3782, 0.6397, 0.9807], ["H", "2i", 0.4109, 0.0587, 0.8528], ["H", "2i", 0.4304, 0.812, 0.4505], ["H", "2i", 0.4589, 0.8748, 0.7796], ["H", "2i", 0.4626, 0.8797, 0.9464], ["O", "2i", 0.1587, 0.4259, 0.7851], ["O", "2i", 0.4206, 0.35, 0.9067], ["N", "2i", 0.2704, 0.6112, 0.9378], ["S", "2i", 0.3144, 0.4704, 0.8359]], "relaxed_in": "r²SCAN+rVV10", "starting_structure": "a measured one from the Crystallography Open Database"}, "values": {"sites": {"C1": {"Vzz_1e21_V_per_m2": 2.79, "asymmetry": 0.24}, "C2": {"Vzz_1e21_V_per_m2": 2.95, "asymmetry": 0.37}, "C3": {"Vzz_1e21_V_per_m2": 2.66, "asymmetry": 0.1}, "C4": {"Vzz_1e21_V_per_m2": 2.62, "asymmetry": 0.15}, "C5": {"Vzz_1e21_V_per_m2": -2.75, "asymmetry": 0.6}, "C6": {"Vzz_1e21_V_per_m2": 1.07, "asymmetry": 0.23}, "C7": {"Vzz_1e21_V_per_m2": 0.51, "asymmetry": 0.87}, "C8": {"Vzz_1e21_V_per_m2": 2.59, "asymmetry": 0.4}, "C9": {"Vzz_1e21_V_per_m2": 0.74, "asymmetry": 0.25}, "C10": {"Vzz_1e21_V_per_m2": 2.68, "asymmetry": 0.08}, "C11": {"Vzz_1e21_V_per_m2": 3.0, "asymmetry": 0.24}, "C12": {"Vzz_1e21_V_per_m2": 3.5, "asymmetry": 0.23}, "C13": {"Vzz_1e21_V_per_m2": 0.73, "asymmetry": 0.65}, "C14": {"Vzz_1e21_V_per_m2": 3.15, "asymmetry": 0.26}, "C15": {"Vzz_1e21_V_per_m2": -1.91, "asymmetry": 0.49}, "C16": {"Vzz_1e21_V_per_m2": 2.37, "asymmetry": 0.28}, "H1": {"Vzz_1e21_V_per_m2": 2.87, "asymmetry": 0.07, "isotope": "2H", "quadrupole_coupling_size_MHz": 0.199, "highest_NQR_line_MHz": 0.152}, "H2": {"Vzz_1e21_V_per_m2": 2.76, "asymmetry": 0.04, "isotope": "2H", "quadrupole_coupling_size_MHz": 0.19, "highest_NQR_line_MHz": 0.145}, "H3": {"Vzz_1e21_V_per_m2": 2.8, "asymmetry": 0.08, "isotope": "2H", "quadrupole_coupling_size_MHz": 0.194, "highest_NQR_line_MHz": 0.149}, "H4": {"Vzz_1e21_V_per_m2": 2.78, "asymmetry": 0.04, "isotope": "2H", "quadrupole_coupling_size_MHz": 0.192, "highest_NQR_line_MHz": 0.146}, "H5": {"Vzz_1e21_V_per_m2": 2.82, "asymmetry": 0.04, "isotope": "2H", "quadrupole_coupling_size_MHz": 0.195, "highest_NQR_line_MHz": 0.148}, "H6": {"Vzz_1e21_V_per_m2": 2.82, "asymmetry": 0.05, "isotope": "2H", "quadrupole_coupling_size_MHz": 0.195, "highest_NQR_line_MHz": 0.149}, "H7": {"Vzz_1e21_V_per_m2": 2.86, "asymmetry": 0.07, "isotope": "2H", "quadrupole_coupling_size_MHz": 0.197, "highest_NQR_line_MHz": 0.151}, "H8": {"Vzz_1e21_V_per_m2": 2.75, "asymmetry": 0.03, "isotope": "2H", "quadrupole_coupling_size_MHz": 0.19, "highest_NQR_line_MHz": 0.144}, "H9": {"Vzz_1e21_V_per_m2": 2.78, "asymmetry": 0.03, "isotope": "2H", "quadrupole_coupling_size_MHz": 0.192, "highest_NQR_line_MHz": 0.145}, "H10": {"Vzz_1e21_V_per_m2": 2.9, "asymmetry": 0.07, "isotope": "2H", "quadrupole_coupling_size_MHz": 0.2, "highest_NQR_line_MHz": 0.154}, "H11": {"Vzz_1e21_V_per_m2": 2.82, "asymmetry": 0.02, "isotope": "2H", "quadrupole_coupling_size_MHz": 0.195, "highest_NQR_line_MHz": 0.147}, "H12": {"Vzz_1e21_V_per_m2": 2.83, "asymmetry": 0.02, "isotope": "2H", "quadrupole_coupling_size_MHz": 0.195, "highest_NQR_line_MHz": 0.148}, "H13": {"Vzz_1e21_V_per_m2": 2.81, "asymmetry": 0.04, "isotope": "2H", "quadrupole_coupling_size_MHz": 0.194, "highest_NQR_line_MHz": 0.147}, "H14": {"Vzz_1e21_V_per_m2": 2.87, "asymmetry": 0.06, "isotope": "2H", "quadrupole_coupling_size_MHz": 0.198, "highest_NQR_line_MHz": 0.152}, "H15": {"Vzz_1e21_V_per_m2": 3.2, "asymmetry": 0.19, "isotope": "2H", "quadrupole_coupling_size_MHz": 0.221, "highest_NQR_line_MHz": 0.176}, "H16": {"Vzz_1e21_V_per_m2": 2.75, "asymmetry": 0.04, "isotope": "2H", "quadrupole_coupling_size_MHz": 0.19, "highest_NQR_line_MHz": 0.145}, "H17": {"Vzz_1e21_V_per_m2": 2.88, "asymmetry": 0.09, "isotope": "2H", "quadrupole_coupling_size_MHz": 0.199, "highest_NQR_line_MHz": 0.153}, "H18": {"Vzz_1e21_V_per_m2": 2.75, "asymmetry": 0.03, "isotope": "2H", "quadrupole_coupling_size_MHz": 0.19, "highest_NQR_line_MHz": 0.144}, "H19": {"Vzz_1e21_V_per_m2": 2.76, "asymmetry": 0.04, "isotope": "2H", "quadrupole_coupling_size_MHz": 0.19, "highest_NQR_line_MHz": 0.145}, "O1": {"Vzz_1e21_V_per_m2": 11.7, "asymmetry": 0.22, "isotope": "17O", "quadrupole_coupling_size_MHz": 7.23, "highest_NQR_line_MHz": 2.15}, "O2": {"Vzz_1e21_V_per_m2": 12.2, "asymmetry": 0.2, "isotope": "17O", "quadrupole_coupling_size_MHz": 7.53, "highest_NQR_line_MHz": 2.24}, "N": {"Vzz_1e21_V_per_m2": -9.85, "asymmetry": 0.3, "Vzz_axis": "at 71° to the line to its nearest atom, an H", "isotope": "14N", "quadrupole_coupling_size_MHz": 4.87, "highest_NQR_line_MHz": 4.02}, "S": {"Vzz_1e21_V_per_m2": 3.54, "asymmetry": 0.32, "isotope": "33S", "quadrupole_coupling_size_MHz": 5.94, "highest_NQR_line_MHz": 3.02}}}, "ground_state": {"method": "r²SCAN+rVV10", "program": "dft", "energy_above_hull_meV_per_atom": 153, "magnetic_order": "none"}, "notes_on_the_results": {"notes": ["By Löwdin's projections, N's p orbital along the axis of Vzz holds 1.73 electrons, and the two across it 1.24 each on average. These counts move charge from anions to cations, so they compare only between sites with like neighbours, and to about 0.03 electron. In our tests such counts followed large changes of a gradient, but not always those of about 10%.", "Where the asymmetry is near 1, Vzz's sign and axis say little.", "The remaining notes are on the crystal's structure and ground state.", "Its volume ends 8% smaller than in the measured structure from which it began. The calculation leaves out thermal and zero-point expansion."]}, "run_times": {"this_property": ["r²SCAN+rVV10 single point with electric field gradients (78 atoms, 60 k-points): 22 s on 16 vCPUs (AMD EPYC).", "r²SCAN+rVV10 single point (78 atoms, 60 k-points): 49 s on 16 vCPUs (AMD EPYC).", "Together these used 19 vCPU-minutes."]}}